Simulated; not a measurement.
{"formula": "Na2Cu4S3", "space_group": "C2/m", "property": "point defect", "of": {"defect": "F on S's site", "site": ["S", "4i", 0.3355, 0, 0.8859]}, "method": {"name": "HSE06 supercell at one k-point, with the atoms held where r²SCAN left them after a search in PBEsol, and corrected for its size", "program": "VASP 6.6.1, with our DFT code for the band gap and the permittivities, and pydefect 0.10.1 for the correction"}, "notes": ["Charges from +1 to −1 were calculated, in a supercell of 54 atoms whose images lie 9.8 Å apart. There, at one mean-value k-point, away from Γ, VASP relaxed twelve defect structures with PBEsol, and then, with r²SCAN, the best at each charge that the defect held. A relaxation stops, often at its first step in the second functional, once it is predicted to gain under 4 meV more in the first or 8 meV in the second, and that gain is counted. One that runs out of steps may have up to 50 meV left. The size correction (after Kumagai and Oba) uses a static permittivity of 10.3 to 16.0 by axis, from our DFT code's perturbation theory with r²SCAN. That functional gives this crystal a direct gap of only 0.13 eV, so the permittivity is a rough one, from a coarse k-mesh that avoids the points of high symmetry. Of three sites it is on the one that is lowest at a charge of +1, by 0.10 and 0.81 eV in PBEsol. Its other charges were started only there, and on another site its levels may differ.", "Only the nearest neighbours are listed, so longer bonds may be left out.", "The remaining notes are on the crystal's structure and ground state.", "r²SCAN puts Cu's and Ag's filled d levels too high, so such a compound's gap is typically 0.6 to 1.1 eV too narrow, and can close."], "caution": "Some of these results are doubtful; see the notes after them.", "values": {"host_band_gap_eV": 0.78}, "structure": {"cell": {"a": 15.959, "b": 3.798, "c": 10.198, "beta": 107.92}, "sites": [["Na", "4i", 0.1688, 0, 0.3423], ["Na", "4i", 0.3122, 0, 0.1573], ["Cu", "4i", 0.0896, 0, 0.0079], ["Cu", "4i", 0.0863, 0, 0.5869], ["Cu", "4i", 0.475, 0, 0.8676], ["Cu", "4i", 0.4843, 0, 0.6178], ["S", "4i", 0.0282, 0, 0.7722], ["S", "4i", 0.3355, 0, 0.8859], ["S", "4i", 0.3509, 0, 0.4554]], "relaxed_in": "r²SCAN", "starting_structure": "a measured one from the Crystallography Open Database"}, "ground_state": {"method": "r²SCAN", "program": "our DFT code", "energy_above_hull_meV_per_atom": 19, "magnetic_order": "none"}, "notes_on_the_results": {"notes": ["VASP then ran HSE06 on two of the defect's structures and on the perfect cell, with the atoms held. Those are the states that were stable in r²SCAN or might become so, and the hybrid hasn't tested any other charge. The valence-band top is the perfect cell's highest level, moved by r²SCAN's step from its k-point to the true top, and the gap of 0.8 eV is HSE06's by our DFT code.", "As the Fermi level rises through the gap, the defect's charge seems to go from 0 to −1. (0/−1) isn't settled, and came out shallow: no deeper state of its hole was found, and a hydrogen-like model with a calculated band mass of 0.43 free-electron masses binds it by roughly 0.032 eV. No positive state was found to be stable in the gap.", "Counting from the valence-band top, the study from r²SCAN's energies, in the same gap, has (0/−1) shallow, about 0.032 eV from the valence-band top by a hydrogen-like model. Not all of that study's levels are settled.", "At a charge of −1, it has 3 Na at 2.14 to 2.19 Å, where S had 3 Cu at 2.29 to 2.33 Å and 5 Na at 2.90 to 2.99 Å (of which 2 Na are now 3.68 Å away and 3 Cu are now 3.04 to 3.61 Å away), and lies 1.3 Å off the site.", "In HSE06 some of the charge is in a band at a charge of 0, so that state is left out.", "These further numbers aren't settled. A state at a charge of 0 isn't counted, since some of the charge is in a band. If it is counted, then by HSE06's own states, at 0 and −1, (0/−1) lies 0.13 eV above the valence-band top. The energy of so spread a hole depends on the cell. At its one k-point, the perfect crystal's highest filled level lies 0.12 eV below the valence-band top, and the hole gains up to 0.15 eV by exchange with itself.", "The study in r²SCAN has this doubt. By a count of its electrons it could be a donor, but no run at a positive charge gave a state that is counted. r²SCAN's valence band lies above HSE06's, and may cover a donor level. So any level near that band may be wrong, and a positive charge may be stable."], "on_the_method": {"known_error": "Twenty donors' levels were 0.13 eV from measured ones on average, but the eight deeper than 0.1 eV were 0.3 off and the worst 1.2."}}, "run_times": {"this_property": ["Our DFT code, r²SCAN single point (18 atoms, 36 k-points): 15 s on 4 vCPUs (AMD EPYC).", "Our DFT code, HSE06 single point, 2 runs (18 atoms, 60 k-points): 3.0 to 3.8 min each on 16 vCPUs (AMD EPYC).", "Our DFT code, HSE06 single point with band energies (18 atoms, 60 k-points, bands at 5 k-points): 6.9 min on 16 vCPUs (AMD EPYC).", "Our DFT code, r²SCAN single point with band energies (18 atoms, 60 k-points, bands at 4 k-points): 18 s on 4 vCPUs (AMD EPYC).", "Our DFT code, r²SCAN DFPT permittivity and Born charges with their ground state (18 atoms, 36 k-points): 5.8 min on 16 vCPUs (AMD EPYC).", "Our DFT code, r²SCAN DFPT Γ-point phonons with their ground state (18 atoms, 36 k-points): 30 min on 16 vCPUs (AMD EPYC).", "pydefect, finite-size charge corrections, 12 runs: 2 to 3 s each on 4 vCPUs (AMD EPYC), summing to 30 s.", "Its runs, timed or not, include those on the perfect crystal, and the semilocal search for the defect's structures."]}}